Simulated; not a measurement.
{"formula": "Na3LiBr4", "space_group": "Cmmm", "property": "spin–orbit splittings at the band edges", "method": {"name": "r²SCAN with spin–orbit coupling", "program": "dft", "known_error": "In our tests on 11 semiconductors with no atom heavier than tellurium, r²SCAN's split-off energies were typically 5% under the measured ones (in Carrier and Wei, arXiv:cond-mat/0403409), while its gaps are usually too narrow, and its spin splittings have had only one test against measurement (Sakano et al., arXiv:1205.3005)."}, "notes": ["The bands, and so the gap, were made self-consistent with spin–orbit coupling, with no atom moved.", "The crystal has an inversion, which with time reversal keeps every level twofold, so no band's spins are split.", "The remaining notes are on the crystal's structure and ground state.", "The gap of a halide in r²SCAN+rVV10 is typically 25 to 35% too narrow, by our tests."], "caution": "Some of these results are doubtful; see the notes after them.", "values": {"r²SCAN_gap_without_the_coupling_eV": 5.2, "r²SCAN_gap_with_the_coupling_eV": 5.03, "valence_top_at": "Γ", "conduction_bottom_at": "Γ", "valence_spin_splitting_meV": 0, "valence_spin_splitting_coefficient_α_eV_Å": 0, "conduction_spin_splitting_meV": 0, "conduction_spin_splitting_coefficient_α_eV_Å": 0}, "structure": {"cell": {"a": 8.208, "b": 11.585, "c": 4.092}, "sites": [["Na", "2a", 0, 0, 0], ["Na", "4f", 0.25, 0.25, 0.5], ["Li", "2b", 0.5, 0, 0], ["Br", "4h", 0.2621, 0, 0.5], ["Br", "4i", 0, 0.2567, 0]], "relaxed_in": "r²SCAN+rVV10", "starting_structure": "a calculated one from the Alexandria database"}, "ground_state": {"method": "r²SCAN+rVV10", "program": "dft", "energy_above_hull_meV_per_atom": 11, "magnetic_order": "none"}, "notes_on_the_results": {"notes": ["Without the coupling, the valence edge at Γ has three levels within 7.4 meV. With it, the second pair of levels there lies 4.4 meV lower than the first, and the third 307 meV lower. The closest fit to one threefold level has a split-off energy of 304 meV. That doesn't count as a value, since without the coupling another level lies only 284 meV beyond them, and may be among those pairs.", "Without the coupling, the conduction edge isn't a threefold level that lies clear of the other bands, so it gets no split-off energy."]}, "run_times": {"this_property": ["r²SCAN single point, 2 runs (8 atoms): 6 s (54 k-points) and 11 s (224 k-points) on 4 vCPUs (Intel Xeon).", "r²SCAN single point with band energies, 2 runs (8 atoms, 54 k-points): 7 s (bands at 4 k-points) and 12 s (bands at 76 k-points) on 4 vCPUs (Intel Xeon).", "r²SCAN+SOC single point with band energies (8 atoms, 54 k-points, with a search for the band edges over many further k-points): 7 s on 16 vCPUs (Intel Xeon).", "Together these used 4.3 vCPU-minutes."]}}